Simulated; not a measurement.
{"formula": "Ba4Nb2O9", "space_group": "P6_3/m", "property": "quasiparticle band gap", "method": {"name": "G₀W₀ from r²SCAN with the DFT code's correction for the incomplete basis, without phonons or spin–orbit coupling, but for the values that name the coupling", "program": "The DFT code, with the basis correction from", "known_error": "Our tests against measurement on such crystals had an extrapolated basis in place of the DFT code's correction. In our tests on 47 oxides of early transition metals, G₀W₀ from r²SCAN was nearly always too wide: by 0.3 eV on average against ten band gaps, and by 1.2 against 37 edges of absorption."}, "notes": ["For the gap with spin–orbit coupling, each band edge is moved as the coupling moves it in r²SCAN.", "Excitons absorb light below this gap: by some tens of meV in a covalent semiconductor, by up to several tenths of an eV in an oxide, and by 1 to 4 eV where molecular ions or separate groups, such as NO₂⁻ or VO₄³⁻, hold them."], "caution": "Some of these results are doubtful; see the notes after them.", "values": {"band_gap_eV": 5.68, "gap_type": "direct, or nearly so", "valence_top_at": "M", "conduction_bottom_at": "M", "least_direct_gap_eV": 5.68, "numerical_error_eV": 0.12, "quasiparticle_weight_at_valence_top": 0.76, "quasiparticle_weight_at_conduction_bottom": 0.81, "gap_between_the_same_states_in_r²SCAN_eV": 4.12, "gap_between_the_same_states_with_bare_exchange_eV": null, "band_gap_with_spin_orbit_eV": 5.68, "least_direct_gap_with_spin_orbit_eV": 5.68}, "structure": {"cell": {"a": 6.089, "c": 16.547}, "sites": [["Ba", "2a", 0, 0, 0.25], ["Ba", "2b", 0, 0, 0], ["Ba", "4f", "1/3", "2/3", 0.1351], ["Nb", "4f", "1/3", "2/3", 0.6591], ["O", "6h", 0.4733, 0.0431, 0.25], ["O", "12i", 0.1101, 0.3553, 0.6088]], "relaxed_in": "r²SCAN", "starting_structure": "a calculated one from the Materials Project"}, "ground_state": {"method": "r²SCAN", "program": "dft", "energy_above_hull_meV_per_atom": 0, "band_gap_eV": 4.12, "magnetic_order": "none"}, "notes_on_the_results": {"notes": ["Other k-points, in another valley or along a flat band, lie so near an edge in energy that whether the gap is direct is too close to tell. Taken at face value, the valence band is 0.01 eV lower at Γ than at M.", "On 9 k-points, with the screening and the empty bands cut off at 100 eV, G₀W₀'s gap is an unconverged 5.40 eV between the final edge states. Extrapolating the mesh, from 4 and 9 points, changes that by +0.01 eV. The DFT code's own correction for the incomplete basis, taken from two further runs on that finer mesh, one without it and one with it and with the program's own choice of bands and screening cutoff, changes it by +0.27 eV. An edge lies between the mesh's points, where the correction is interpolated. The numerical error is about ±0.12 eV, mostly from the basis. The basis's share of that error isn't measured for this crystal, but is taken as 40% of the correction, and at least 0.05 eV.", "An edge lies at a k-point that only the coarser mesh has, so the gap with bare exchange isn't given.", "Spin–orbit coupling changes r²SCAN's gap by under 0.02 eV.", "As is usual, this G₀W₀ takes only the self-energy's diagonal, and linearises the quasiparticle equation. The weights Z are from the runs without the basis correction.", "The DFT code gives the quasiparticle levels and their correction for the basis, and our own scripts extrapolate them in k-points and interpolate them onto a denser mesh of k-points."]}, "run_times": {"this_property": ["G₀W₀@r²SCAN quasiparticle energies with their ground state (30 atoms, 4 k-points, 1,327 bands, 100 eV screening cutoff): 52 s on 4 vCPUs (AMD EPYC).", "G₀W₀@r²SCAN quasiparticle energies with their ground state (30 atoms, 9 k-points, 1,327 bands, 100 eV screening cutoff): 34 s on 16 vCPUs (AMD EPYC).", "r²SCAN single point with band energies (30 atoms, 32 k-points, bands at 2 k-points): 16 s on 4 vCPUs (AMD EPYC).", "G₀W₀@r²SCAN quasiparticle energies without the basis correction, with their ground state (30 atoms, 9 k-points, 1,327 bands, 100 eV screening cutoff): 48 s on 16 vCPUs (Intel Xeon).", "G₀W₀@r²SCAN quasiparticle energies with the basis correction, with their ground state (30 atoms, 9 k-points, 808 bands, 101 eV screening cutoff): 42 s on 16 vCPUs (Intel Xeon).", "r²SCAN+SOC single point with band energies (30 atoms, 32 k-points, with a search for the band edges over many further k-points): 38 s on 16 vCPUs (AMD EPYC).", "Together these used 48 vCPU-minutes."]}}